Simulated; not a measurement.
{"material": "Nb(110) on Ta-ended Ta₂B(001) (CuAl₂ structure)", "family": "metal films on borides", "design": {"metal": "Nb(110)", "substrate": "Ta2B(001):Ta"}, "interface": "Nb(110) on Ta-ended Ta₂B(001) (CuAl₂ structure)", "metal_structure": "bcc", "model": "A clean film on a clean face, at 0 K. It is strained to a common cell with at least six of its atoms to a layer, and never to a smaller one or a multiple of that, even where the two lattices match, so it usually meets the face at many different sites. The work of adhesion is the work to part them, or twice the metal's surface energy if that is less. The contact angle follows from it by the Young–Dupré equation.", "method": "r²SCAN+rVV10 with PAW at 450 eV, in the DFT code. The learned potential PET-MAD searched for the face's reconstruction and the film's placing, and DFT relaxed the lowest that it found, with the ceramic's lower half held and the film's outer layers rigid. There is no dipole correction. Each material's crystal and surface energy, and an insulator's band edges, were calculated once beforehand, and aren't among this design's timed runs.", "check_against_measurements": {"summary": "The work of adhesion was compared with published wetting, mostly read at second hand (Samsonov 1973, Passerone 2006 and 2007, and others). Nearly all is of liquid drops, whose works were divided by 0.78, the median ratio of the liquids' measured tensions to the calculated surface energies. On 18 pairs, changes were 1.21 J/m² off, against 1.36 for predicting none. All 18 were calculated to wet fully, though 13 were measured at over 90°, perhaps on oxidised faces. Each value is then twice the metal's surface energy, whatever the substrate. With one disputed pair, Cu on TiB₂, the method is no better than predicting no change. The height is unchecked. Those pairs are all on TiB₂, ZrB₂ and HfB₂, so the other borides are unchecked, as are films of Sb, Bi and compounds.", "properties": {"work of adhesion": {"bar": "missed, with an error in a change of 1.21 J/m² where at most 0.45 was allowed, and 55% of signs right where 80% were needed", "least_change_taken_as_resolved": "1.3 J/m²"}}}, "warnings": ["This face's ending names its highest atoms, or an ionic crystal's highest cation, which needn't make up its whole outer plane."], "work_of_adhesion_J_per_m2": 4.62, "work_to_part_J_per_m2": 4.62, "work_to_part_before_sides_relax_J_per_m2": 4.8, "work_to_part_by_PET_MAD_J_per_m2": 4.25, "contact_angle_degrees": 30, "metal_surface_energy_J_per_m2": 2.48, "ceramic_surface_energy_mean_of_both_faces_J_per_m2": 3.34, "first_layer_above_highest_ceramic_atom_angstrom": 2.47, "first_layer_to_nearest_ceramic_atom": {"Nb–Ta": {"least_angstrom": 2.75, "mean_angstrom": 2.89}, "Nb–B": {"least_angstrom": 3.52, "mean_angstrom": 4.06}}, "in_the_top_angstrom_of_a_cell_of_the_bare_face": "4 Ta", "area_angstrom2": 66.7, "film_principal_strains": [0.0118, -0.0461], "angle_as_laid_between_film_shortest_in_plane_bond_and_face_shortest_repeat_degrees": 26.6, "k_mesh": [3, 3, 1], "crystals": ["Ta₂B is indexed in I4/mcm, with a = 5.775 Å, c = 4.853 Å, as DFT relaxed it. It started from the Crystallography Open Database's entry 1511330, which PET-MAD relaxed first."], "structure_relaxed_by_PET_MAD": {"cell_angstrom": [[5.775, 5.775, 0.0], [-5.775, 5.775, 0.0], [0.0, 0.0, 28.62]], "elements": ["Ta", "Ta", "Ta", "Ta", "Ta", "Ta", "Ta", "Ta", "B", "B", "B", "B", "Ta", "Ta", "Ta", "Ta", "Ta", "Ta", "Ta", "Ta", "B", "B", "B", "B", "Ta", "Ta", "Ta", "Ta", "Ta", "Ta", "Ta", "Ta", "B", "B", "B", "B", "Ta", "Ta", "Ta", "Ta", "Ta", "Ta", "Ta", "Ta", "B", "B", "B", "B", "Nb", "Nb", "Nb", "Nb", "Nb", "Nb", "Nb", "Nb", "Nb", "Nb", "Nb", "Nb", "Nb", "Nb", "Nb", "Nb", "Nb", "Nb", "Nb", "Nb", "Nb", "Nb", "Nb", "Nb", "Nb", "Nb", "Nb", "Nb", "Nb", "Nb", "Nb", "Nb", "Nb", "Nb", "Nb", "Nb"], "positions_angstrom": [[-0.863, 4.032, 13.463], [-0.951, 9.644, 13.484], [0.864, 7.519, 13.458], [0.947, 1.91, 13.482], [-3.875, 4.578, 13.497], [2.019, 4.89, 13.435], [3.879, 6.966, 13.494], [-2.022, 6.66, 13.435], [-2.888, 2.886, 12.161], [-2.887, 8.661, 12.377], [-0.0, 11.551, 12.233], [-0.001, 5.774, 12.025], [1.951, 6.743, 10.999], [-3.844, 6.746, 11.033], [-0.949, 1.933, 11.007], [-0.996, 7.734, 11.029], [-1.952, 4.806, 10.998], [3.844, 4.804, 11.034], [0.949, 9.619, 11.008], [0.997, 3.817, 11.029], [0.0, -0.001, 9.869], [0.001, 5.774, 9.981], [-2.888, 2.886, 9.849], [2.887, 2.887, 9.78], [-0.963, 3.85, 8.572], [-0.963, 9.626, 8.572], [0.963, 7.7, 8.572], [0.963, 1.925, 8.572], [-3.85, 4.812, 8.572], [1.925, 4.812, 8.572], [3.85, 6.738, 8.572], [-1.925, 6.738, 8.572], [-2.888, 2.888, 7.351], [2.888, 2.888, 7.351], [5.775, 5.775, 7.35], [-0.0, 5.775, 7.35], [1.92, 6.743, 6.147], [-3.856, 6.743, 6.147], [-0.968, 1.92, 6.148], [-0.968, 7.695, 6.148], [-1.92, 4.808, 6.148], [3.855, 4.808, 6.148], [0.967, 9.63, 6.148], [0.967, 3.854, 6.148], [-0.0, 11.55, 5.5], [-0.0, 5.774, 5.5], [-2.888, 2.888, 5.5], [2.887, 2.888, 5.5], [0.874, 4.731, 15.936], [-0.417, 2.206, 15.984], [4.103, 5.382, 15.913], [-0.872, 6.828, 15.938], [-2.251, 4.236, 15.94], [2.253, 7.323, 15.94], [2.888, 2.888, 15.78], [-4.104, 6.176, 15.915], [0.418, 9.353, 15.984], [2.544, 5.104, 18.365], [1.305, 2.547, 18.349], [0.003, 0.003, 18.385], [0.635, 7.068, 18.357], [-0.626, 4.486, 18.357], [-1.941, 1.899, 18.369], [-1.298, 9.008, 18.348], [-2.536, 6.452, 18.367], [-3.828, 3.88, 18.369], [0.966, 4.82, 20.79], [-0.317, 2.253, 20.79], [4.175, 5.462, 20.79], [-0.959, 6.745, 20.79], [-2.242, 4.178, 20.79], [2.25, 7.387, 20.79], [2.891, 2.895, 20.79], [-4.167, 6.103, 20.79], [0.324, 9.312, 20.79], [2.57, 5.141, 23.12], [1.287, 2.574, 23.12], [0.004, 0.007, 23.12], [0.645, 7.066, 23.12], [-0.638, 4.499, 23.12], [-1.922, 1.932, 23.12], [-1.28, 8.991, 23.12], [-2.563, 6.424, 23.12], [-3.847, 3.857, 23.12]]}, "structure_relaxed_by_DFT": {"cell_angstrom": [[5.775, 5.775, 0.0], [-5.775, 5.775, 0.0], [0.0, 0.0, 28.62]], "elements": ["Ta", "Ta", "Ta", "Ta", "Ta", "Ta", "Ta", "Ta", "B", "B", "B", "B", "Ta", "Ta", "Ta", "Ta", "Ta", "Ta", "Ta", "Ta", "B", "B", "B", "B", "Ta", "Ta", "Ta", "Ta", "Ta", "Ta", "Ta", "Ta", "B", "B", "B", "B", "Ta", "Ta", "Ta", "Ta", "Ta", "Ta", "Ta", "Ta", "B", "B", "B", "B", "Nb", "Nb", "Nb", "Nb", "Nb", "Nb", "Nb", "Nb", "Nb", "Nb", "Nb", "Nb", "Nb", "Nb", "Nb", "Nb", "Nb", "Nb", "Nb", "Nb", "Nb", "Nb", "Nb", "Nb", "Nb", "Nb", "Nb", "Nb", "Nb", "Nb", "Nb", "Nb", "Nb", "Nb", "Nb", "Nb"], "positions_angstrom": [[-0.926, 3.918, 13.392], [-0.96, 9.651, 13.433], [0.927, 7.634, 13.391], [0.961, 1.901, 13.433], [-3.91, 4.689, 13.41], [1.991, 4.888, 13.412], [3.913, 6.861, 13.408], [-1.988, 6.665, 13.413], [-2.888, 2.887, 12.176], [-2.887, 8.663, 12.303], [0.001, 11.551, 12.2], [0.001, 5.776, 12.092], [1.941, 6.736, 10.971], [-3.836, 6.747, 11.002], [-0.957, 1.932, 10.973], [-0.975, 7.724, 10.999], [-1.94, 4.814, 10.973], [3.837, 4.804, 11.002], [0.958, 9.619, 10.974], [0.976, 3.827, 10.999], [0.0, 0.0, 9.816], [0.0, 5.775, 9.887], [-2.888, 2.888, 9.796], [2.888, 2.888, 9.754], [-0.963, 3.85, 8.572], [-0.963, 9.626, 8.572], [0.963, 7.7, 8.572], [0.963, 1.925, 8.572], [-3.85, 4.812, 8.572], [1.925, 4.812, 8.572], [3.85, 6.738, 8.572], [-1.925, 6.738, 8.572], [-2.888, 2.888, 7.351], [2.888, 2.888, 7.351], [5.775, 5.775, 7.35], [-0.0, 5.775, 7.35], [1.92, 6.743, 6.147], [-3.856, 6.743, 6.147], [-0.968, 1.92, 6.148], [-0.968, 7.695, 6.148], [-1.92, 4.808, 6.148], [3.855, 4.808, 6.148], [0.967, 9.63, 6.148], [0.967, 3.854, 6.148], [-0.0, 11.55, 5.5], [-0.0, 5.774, 5.5], [-2.888, 2.888, 5.5], [2.887, 2.888, 5.5], [0.869, 4.74, 15.924], [-0.42, 2.251, 15.948], [4.146, 5.386, 15.878], [-0.865, 6.822, 15.923], [-2.275, 4.265, 15.886], [2.28, 7.299, 15.883], [2.889, 2.892, 15.827], [-4.142, 6.174, 15.878], [0.425, 9.309, 15.948], [2.546, 5.106, 18.313], [1.296, 2.543, 18.31], [0.003, 0.006, 18.325], [0.638, 7.08, 18.286], [-0.632, 4.482, 18.287], [-1.94, 1.892, 18.3], [-1.29, 9.019, 18.31], [-2.54, 6.457, 18.312], [-3.832, 3.895, 18.3], [0.965, 4.819, 20.691], [-0.318, 2.253, 20.691], [4.174, 5.461, 20.691], [-0.96, 6.744, 20.691], [-2.243, 4.178, 20.691], [2.249, 7.386, 20.691], [2.89, 2.894, 20.691], [-4.168, 6.103, 20.691], [0.324, 9.311, 20.691], [2.569, 5.14, 23.021], [1.286, 2.574, 23.021], [0.003, 0.007, 23.021], [0.644, 7.065, 23.021], [-0.639, 4.499, 23.021], [-1.922, 1.932, 23.021], [-1.281, 8.99, 23.021], [-2.564, 6.424, 23.021], [-3.848, 3.857, 23.021]]}, "run_times": ["search of a film's placings with PET-MAD (84 atoms): 50 s on 16 vCPUs (Intel Xeon).", "r²SCAN+rVV10 relaxation of a slab, 5 runs (36 to 84 atoms): 25 to 116 s each on 16 vCPUs (AMD EPYC)."]}